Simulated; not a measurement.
{"formula": "Y2MnPt3Ge4", "space_group": "P-4m2", "property": "plasma frequency and Fermi velocity", "method": {"name": "r²SCAN", "program": "The DFT code and BoltzTraP2 26.3.1", "known_error": "In our tests on 28 metals, its plasma frequencies missed the measured ones by 13% in the median and were mostly too high, most of all in the magnets Fe and FeSn, at 1.7 and 2.6 times the measured."}, "notes": ["BoltzTraP2 interpolated the bands from 684 irreducible k-points. The sums over the Fermi surface are at 300 K, without spin–orbit coupling, averaged over magnetic domains. The plasma frequency is Drude's, unscreened. All electrons are taken to have one mean free path λ, which isn't calculated. Correlations that make electrons heavier are left out.", "These are the figures of the magnetic order that is given, and can change much with that order.", "The remaining notes are on the crystal's structure and ground state.", "r²SCAN can give a metal moments that are too large, or that the real one lacks, and can choose the wrong order."], "caution": "The crystal's structure or ground state is in some doubt; see the notes after the results.", "values": {"plasma_frequency_eV": 3.06, "rms_fermi_velocity_1e5_m_per_s": 4.9, "resistivity_times_mean_free_path_1e-16_ohm_m2": 26.9, "lowest_plasma_frequency_eV": 2.74, "highest_plasma_frequency_eV": 3.21, "resistivity_times_mean_free_path_along_best_axis_1e-16_ohm_m2": 25.3, "resistivity_times_mean_free_path_along_worst_axis_1e-16_ohm_m2": 30.7}, "structure": {"cell": {"a": 4.077, "c": 10.997}, "sites": [["Y", "2g", 0, 0.5, 0.2432], ["Mn", "1a", 0, 0, 0], ["Pt", "1b", 0.5, 0.5, 0], ["Pt", "2g", 0, 0.5, 0.6368], ["Ge", "1c", 0.5, 0.5, 0.5], ["Ge", "1d", 0, 0, 0.5], ["Ge", "2g", 0, 0.5, 0.8589]], "relaxed_in": "r²SCAN", "starting_structure": "a calculated one from the Alexandria database"}, "ground_state": {"method": "r²SCAN", "program": "dft", "energy_above_hull_meV_per_atom": 8, "magnetic_order": "antiferromagnetic"}, "notes_on_the_results": {"notes": ["The plasma frequency is 3.21 eV in the ab plane and 2.74 along c, with a root mean square of 3.06. On their own k-mesh, these sums have 0.27 states per eV and atom at the Fermi level.", "The resistivity times λ is 25.3 × 10⁻¹⁶ Ω m² in the ab plane and 30.7 along c, with a harmonic mean of 26.9.", "The remaining notes are on the crystal's structure and ground state.", "In its magnetic order, a distortion shifts atoms by up to 0.01 Å, which is averaged out in the structure that is given."]}, "run_times": {"this_property": ["r²SCAN single point with band energies, 8 runs (20 atoms, 288 k-points, spin-polarised): from 62 s (bands at 51 k-points) to 4.1 min (bands at 320 k-points) on 16 vCPUs (AMD EPYC), summing to 24 min.", "BoltzTraP2, band interpolation and Boltzmann transport, 4 runs (20 atoms, 20 bands): from 4 s (51 irreducible k-points) to 7 s (684 irreducible k-points) on 4 vCPUs (AMD EPYC), summing to 19 s.", "Together these used 6.4 vCPU-hours."]}}